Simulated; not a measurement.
{"formula": "Pd8Ge2Bi", "space_group": "C2/m", "property": "plasma frequency and Fermi velocity", "method": {"name": "r²SCAN", "program": "The DFT code and BoltzTraP2 26.3.1", "known_error": "In our tests on 28 metals, its plasma frequencies missed the measured ones by 13% in the median and were mostly too high, most of all in the magnets Fe and FeSn, at 1.7 and 2.6 times the measured."}, "notes": ["BoltzTraP2 interpolated the bands from 2620 irreducible k-points. The sums over the Fermi surface are at 300 K, without spin–orbit coupling. The plasma frequency is Drude's, unscreened. All electrons are taken to have one mean free path λ, which isn't calculated. Correlations that make electrons heavier are left out."], "values": {"plasma_frequency_eV": 4.67, "rms_fermi_velocity_1e5_m_per_s": 5.91, "resistivity_times_mean_free_path_1e-16_ohm_m2": 14.1, "lowest_plasma_frequency_eV": 4.01, "highest_plasma_frequency_eV": 5.03, "resistivity_times_mean_free_path_along_best_axis_1e-16_ohm_m2": 12.4, "resistivity_times_mean_free_path_along_worst_axis_1e-16_ohm_m2": 17.5}, "structure": {"cell": {"a": 14.952, "b": 3.935, "c": 6.463, "beta": 111.07}, "sites": [["Pd", "4i", 0.0954, 0, 0.4766], ["Pd", "4i", 0.177, 0, 0.9471], ["Pd", "4i", 0.3068, 0, 0.6984], ["Pd", "4i", 0.4647, 0, 0.2637], ["Ge", "4i", 0.3073, 0, 0.3128], ["Bi", "2a", 0, 0, 0]], "relaxed_in": "r²SCAN", "starting_structure": "a calculated one from the Alexandria database"}, "ground_state": {"method": "r²SCAN", "program": "dft", "energy_above_hull_meV_per_atom": 8, "magnetic_order": "none"}, "notes_on_the_results": {"notes": ["The plasma frequency is 5.03 eV at 10° from the normal to the ab plane, 4.90 along b and 4.01 at 10° from a, with a root mean square of 4.67. On their own k-mesh, these sums have 0.39 states per eV and atom at the Fermi level.", "The resistivity times λ is 12.4 × 10⁻¹⁶ Ω m² normal to the ab plane, 13.2 along b and 17.5 along a, with a harmonic mean of 14.1."]}, "run_times": {"this_property": ["r²SCAN single point with band energies, 9 runs (11 atoms, 240 k-points): from 18 s (bands at 121 k-points) to 31 s (bands at 320 k-points) on 16 vCPUs (AMD EPYC), summing to 4.0 min.", "BoltzTraP2, band interpolation and Boltzmann transport, 4 runs (11 atoms, 5 bands): from 6 s (121 irreducible k-points) to 48 s (2,620 irreducible k-points) on 4 vCPUs (AMD EPYC), summing to 70 s.", "Together these used 68 vCPU-minutes."]}}